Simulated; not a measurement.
{"formula": "Ba2Gd2Si4O13", "space_group": "C2/c", "property": "magnetic ground state among collinear orders", "method": {"name": "r²SCAN", "program": "dft", "known_error": "On compounds whose moments are Gd's in our tests, it told rightly whether a magnet has a net moment or is an antiferromagnet in 74 of 88, and gave a net moment to 14 of the 68 antiferromagnets. Its competing phases and elements may have used one too. Put on one zero, their energies agreed within 0.13 meV per atom in nine of ten, but about one magnetic run in fifty ended in another state."}, "notes": ["The moments are spins alone, and a site's is that within a sphere whose radius is about 0.4 of its atom's shortest bond.", "The gap in r²SCAN is typically 20 to 30% too narrow, by our tests."], "caution": "Some of these results are doubtful; see the notes after them.", "structure": {"cell": {"a": 12.919, "b": 5.228, "c": 17.552, "beta": 104.08}, "sites": [["Ba", "8f", 0.1627, 0.0036, 0.3331], ["Gd", "8f", 0.1144, 0.0108, 0.5845], ["Si", "8f", 0.0623, 0.4541, 0.1836], ["Si", "8f", 0.1186, 0.4667, 0.9566], ["O", "4e", 0, 0.3549, 0.25], ["O", "8f", 0.0188, 0.3566, 0.4004], ["O", "8f", 0.071, 0.178, 0.9622], ["O", "8f", 0.0813, 0.2445, 0.6892], ["O", "8f", 0.1572, 0.4006, 0.5411], ["O", "8f", 0.1647, 0.2727, 0.1932], ["O", "8f", 0.2063, 0.4579, 0.9043]], "relaxed_in": "r²SCAN", "starting_structure": "a measured one from the Crystallography Open Database"}, "values": {"magnetic_order": "antiferromagnetic", "kind_of_order_is_decided_in_this_method": false, "net_moment_μB_per_formula_unit": 0.0, "site_moments_μB": {"Gd": [6.86, -6.86]}, "list_of_orders": [{"order": "the ground state's order (spins opposed in all of the Gd–Gd pairs at 3.64 Å, none at 5.23 Å, all at 5.69 Å and none at 6.56 Å)", "energy_meV_per_magnetic_atom": -0.7}, {"order": "spins opposed in all of the Gd–Gd pairs at 3.64 Å, none at 5.23 Å, all at 5.69 Å and all at 6.56 Å", "energy_meV_per_magnetic_atom": -0.7}, {"order": "spins opposed in all of the Gd–Gd pairs at 3.64 Å, none at 5.23 Å, none at 5.69 Å and none at 6.56 Å", "energy_meV_per_magnetic_atom": -0.7}, {"order": "spins opposed in all of the Gd–Gd pairs at 3.64 Å, none at 5.23 Å, none at 5.69 Å and all at 6.56 Å", "energy_meV_per_magnetic_atom": -0.7}, {"order": "parallel spins", "energy_meV_per_magnetic_atom": 0}]}, "ground_state": {"method": "r²SCAN", "program": "dft", "energy_above_hull_meV_per_atom": 0}, "notes_on_the_results": {"notes": ["By their coarse meshes of k-points, the list's energies can be several meV off.", "The lowest orders that were compared lie within 1 meV per magnetic atom of each other, so in this method the crystal would order only below about 10 K, if at all, unless other pairs of spins couple more strongly.", "The magnetic order is undecided, since the lowest states are too close to rank with confidence. One of them has a net moment of 7.0 μB per formula unit, and the values are for another. Spins are opposed in all of the Gd–Gd pairs at 3.64 Å and in none at 5.23 Å. The spins form (001) layers 2.9 to 5.6 Å apart, two up and two down.", "This is the lowest state found from 12 collinear starts. The list's distances and energies, per Gd, are from rougher runs with fewer k-points, on the structure relaxed from parallel spins. With the full k-points, and relaxed only where that promised a gain, this state lies 0.7 meV per Gd below parallel spins. Relaxing this order promised next to no gain, so its structure is the one to which the parallel start relaxed. The list leaves out further states, from −0.7 up."]}}